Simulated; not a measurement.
{"formula": "VAuZn", "space_group": "Cmcm", "property": "orbital make-up of the electronic states", "method": {"name": "r²SCAN, with Löwdin's projections of the states", "program": "our DFT code", "known_error": "In our tests on 61 crystals, our DFT code and VASP agreed within 0.05 eV on a centre and 1 point on a share nine times in ten, but another choice of orbitals often changes a share by 10 to 60% of itself, and typically moves a centre by 0.1 eV, or by 0.3 for an early metal's d and 0.7 for a metal's p."}, "notes": ["Our DFT code projects the states on free atoms' orbitals, made orthogonal by Löwdin's method, and our own script averages over energy, so counts and shares are approximate.", "A shell's centre is the mean energy of the middle 80% of its filled states, over all its element's atoms, and its marks are the means around their 10% and 90% points. Its count includes its share of the bonds, so a formally empty shell has one too.", "In our tests against measurement (in arXiv:1505.05245 and arXiv:2007.11150), r²SCAN put the d states of Zn and Cd 1.6 to 3.2 eV too high.", "Energies are from the Fermi level, and states are counted down to −12 eV, or −17 for V 3d and Zn 3d. A shell may have gaps between its marks, so its centre is a mean and needn't be a level. Weight in a distant band can pull a mark far out, and the centre too.", "Densities of states are of both spins, and are converged to about 5%, except beside narrow peaks and in dips. Those at the Fermi level are averaged over about 0.1 eV, so beside a steep edge they take in its tail.", "The rest of the states lies in shells that aren't named, such as most elements' outer s, or in no orbital, as between the atoms. Most metals' empty p shells aren't projected on, so their neighbours' counts and shares take in part of that weight.", "These states are calculated without spin–orbit coupling, which would split Au 5d.", "The remaining notes are on the crystal's structure and ground state.", "r²SCAN's large moments on V made several metals' volumes over 5% too large in our tests."], "caution": "The crystal's structure or ground state is in some doubt; see the notes after the results.", "structure": {"cell": {"a": 3.672, "b": 12.597, "c": 3.917}, "sites": [["V", "4c", 0, 0.2477, 0.25], ["Au", "4c", 0, 0.9144, 0.25], ["Zn", "4c", 0, 0.5862, 0.25]], "relaxed_in": "r²SCAN", "starting_structure": "a calculated one from the Alexandria database"}, "values": {"filled_shells": {"V 3d": {"electrons_per_atom": 4.0, "centre_eV": -1.39, "lower_mark_eV": -4.3, "upper_mark_eV": -0.3}, "Au 5d": {"electrons_per_atom": 9.7, "centre_eV": -5.15, "lower_mark_eV": -6.9, "upper_mark_eV": -3.6}, "Zn 3d": {"electrons_per_atom": 10.0, "centre_eV": -7.48, "lower_mark_eV": -7.9, "upper_mark_eV": -6.5}}, "states_at_the_fermi_level_per_eV_per_atom": 0.55, "mean_states_per_eV_per_atom_in_ranges_from_the_fermi_level": {"−1.5 to 0 eV": 0.86, "−0.3 to 0 eV": 0.62, "0 to 0.3 eV": 0.52, "0 to 1.5 eV": 0.39}, "shares_at_the_fermi_level_percent": {"V 3d": 68, "Au 5d": 7, "Zn 3d": 1, "the rest": 24}, "states_at_the_fermi_level_per_eV_per_atom_of_its_element": {"V 3d": 1.13, "Au 5d": 0.11, "Zn 3d": 0.012}}, "ground_state": {"method": "r²SCAN", "program": "our DFT code", "energy_above_hull_meV_per_atom": 0, "magnetic_order": "antiferromagnetic"}, "notes_on_the_results": {"notes": ["Within 1.5 eV of the Fermi level the density of states, per eV and atom and averaged over about 0.1 eV, is highest (1.14) at −1.10 eV. It stays above half of that from −1.58 to −0.08 eV, which reaches beyond those 1.5 eV. Within 1.5 eV of the Fermi level it is lowest (0.23) at +0.90 eV.", "The remaining notes are on the crystal's structure and ground state.", "Only some starts reach its moments, and DFT often gives such a metal moments that the real one lacks, so this one's may not be real."]}, "run_times": {"this_property": ["Our DFT code, r²SCAN single point with density of states (12 atoms, 270 k-points, 1,836-point k-mesh for the density of states, spin-polarised): 88 s on 16 vCPUs (AMD EPYC)."]}}